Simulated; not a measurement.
{"formula": "YAsO4", "space_group": "I4_1/amd", "property": "point defect", "of": {"defect": "interstitial Y"}, "method": {"name": "r²SCAN supercell at one k-point, searched from several starting structures in PBEsol, corrected for its size, and set against HSE06's band edges", "program": "VASP 6.6.1, with our DFT code for the band edges and the permittivity, and pydefect 0.10.1 for the correction"}, "notes": ["Charges from +3 to −1 were calculated, in a supercell of 48 atoms whose images lie 9.5 Å apart. There, at one mean-value k-point, away from Γ, VASP relaxed 13 defect structures with PBEsol, and then, with r²SCAN, the best at each charge that the defect held. A relaxation stops, often at its first step in the second functional, once it is predicted to gain under 4 meV more in the first or 8 meV in the second, and that gain is counted. One that runs out of steps may have up to 50 meV left. The size correction (after Kumagai and Oba) uses a static permittivity of 8.9 to 10.2 by axis.", "Each charge's spin was chosen at a k-point that splits degenerate levels, and in PBEsol unless another came close there, so a higher one may be the true one. Only its likeliest places were calculated, so a lower one may have been missed. Only the nearest neighbours are listed, so longer bonds may be left out.", "The remaining notes are on the crystal's structure and ground state.", "The gap in r²SCAN is typically 20 to 30% too narrow, by our tests."], "caution": "Some of these results are doubtful; see the notes after them.", "values": {"stable_charges": null, "transition_levels": null, "formation_energy_with_fermi_level_at_valence_band_top_eV": null, "formation_energy_with_fermi_level_in_mid_gap_eV": null}, "structure": {"origin_choice": 2, "cell": {"a": 7.067, "c": 6.297}, "sites": [["Y", "4a", 0, 0.75, 0.125], ["As", "4b", 0, 0.25, 0.375], ["O", "16h", 0, 0.0686, 0.2008]], "relaxed_in": "r²SCAN", "starting_structure": "a calculated one from the Materials Project"}, "ground_state": {"method": "r²SCAN", "program": "our DFT code", "energy_above_hull_meV_per_atom": 0, "magnetic_order": "none"}, "notes_on_the_results": {"notes": ["The band edges are HSE06's, by our DFT code, 6.1 eV apart. Aligned by the mean electrostatic potential, HSE06's valence-band top lies 0.83 eV below r²SCAN's, and its conduction-band bottom 0.43 eV above r²SCAN's, whose gap is 4.85 eV with the supercell's settings. Unless it is said below, a deep level stays put while those edges move, so its depth changes by that edge's shift.", "The defect's levels aren't settled, since at a charge of −1 the whole cell rearranged. Started from the same rearrangement, the perfect supercell gains nothing that matters in PBEsol, so the rearrangement is the defect's own, and reaches too far for this cell.", "The study goes on without counting those runs of the defect, so none of the numbers below is settled. That leaves no calculated state at a charge of −1, though one there may be stable. It may lie far lower, so any formation energy below may be far too high, and any charge beyond those that were calculated is a guess. As the Fermi level rises through the gap, the defect's charge goes from +3 to +1, then 0. (+3/+1) lies 2.84 eV above the valence-band top and 3.27 eV below the conduction-band bottom. It takes more than one electron at once (negative U), and there the charge +2 lies 0.66 eV higher. (+1/0) lies 4.52 eV above the valence-band top and 1.59 eV below the conduction-band bottom.", "At a charge of +3, it has 6 O at 2.17 to 2.32 Å. At a charge of +1, it has 5 O at 2.01 to 2.39 Å, and one As atom has moved 1.3 Å away from it. At a charge of 0, with one unpaired electron and 79% of the atoms' spin on two O and one As, it has 5 O at 2.03 to 2.43 Å, and one As atom has moved 1.3 Å away from it.", "Formation energy, not settled: 4.23 eV with the Fermi level in mid-gap (−4.50 eV at the valence-band top and 5.69 eV at the conduction-band bottom), under the conditions of growth that favour the defect most, with a chemical potential, counted from the element at 0 K, of −6.05 eV for Y, in equilibrium with elemental As and solid Y₂O₃ from the Materials Project. Under the conditions that favour it least, it costs 3.76 eV more. Where the energy is below zero, the defect would form until it had moved the Fermi level.", "At a charge of 0 the defect can capture a hole from the valence-band top, which frees 4.52 eV. Its luminescence isn't settled, since its levels aren't, so these numbers are only for information. The atoms then move, by 4.8 amu^½ Å in mass-weighted distance, and give 2.10 eV to phonons, so the emission peaks at 2.42 eV. Of that relaxation, 0.34 eV is the correction for the cell's size, mostly for the ions' polarisation beyond it. The motion and its forces are only those within the cell. By the forces that set off that motion, the phonons' mean energy is 49 meV, and so the Huang–Rhys factor is 43. That makes the band 0.76 eV wide at half its height in the cold, and 0.88 eV at 300 K. The two states' parabolas cross 0.69 eV up, which is the classical barrier to capture without light. Any error in HSE06's gap passes into these energies.", "At a charge of −1 at least one starting structure didn't settle, or rearranged the whole cell, and is left out.", "These further numbers aren't settled. A state at a charge of −1 isn't counted, since the whole cell rearranged. If it is counted, then by r²SCAN's own states, at +3, +2, +1, 0 and −1, (+1/−1) lies 2.00 eV below the conduction-band bottom."], "on_the_method": {"known_error": "This sort of defect wasn't checked systematically, but donors' levels deeper than 0.1 eV were 0.4 eV from measured ones on average, and anion vacancies' 0.6 eV; formation energies were 0.5 eV off for Schottky and Frenkel pairs, nearly all in halides, and a like calculation of neutral oxygen vacancies was 0.8 eV off."}}, "run_times": {"this_property": ["Our DFT code, r²SCAN single point (12 atoms, 4×4×4 k-mesh): 3 s on 4 vCPUs (Intel Xeon 6975P-C).", "Our DFT code, HSE06 single point with band energies (12 atoms, 32 k-points, bands at 2 k-points): 23 s on 16 vCPUs (AMD EPYC).", "Our DFT code, r²SCAN single point with band energies (12 atoms, 5×5×5 k-mesh, bands at 4 k-points): 7 s on 4 vCPUs (AMD EPYC).", "Our DFT code, r²SCAN DFPT Γ-point phonons, permittivity and Born charges with their ground state (12 atoms, 4×4×4 k-mesh, further k-points of its own for the field's response): 17 s on 16 vCPUs (AMD EPYC).", "pydefect, finite-size charge corrections, 17 runs: 2 to 3 s each on 4 vCPUs (AMD EPYC), summing to 40 s.", "Its runs, timed or not, include those on the perfect crystal, and any on an element, but not those behind its hull of competing phases."]}}